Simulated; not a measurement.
{"formula": "NaTcH2Cl8", "space_group": "C2/m", "property": "magnetic ordering temperature, exchange couplings and magnons", "method": {"name": "r²SCAN linear response, with a classical Monte Carlo", "program": "The DFT code and UppASD 6.0.2"}, "notes": ["These values belong to the calculated collinear order, which may well not be the real one, and another order would have others.", "The spins are turned slightly, with all the electrons free to relax, and the energy is mapped on E = −Σ J e·e over pairs of unit vectors, so a positive J favours parallel spins.", "The Curie–Weiss temperature is much rougher than an ordering temperature, and can have the wrong sign where couplings compete.", "A coupling's neighbours are the number of such pairs that an atom of its first site has, on average.", "The remaining notes are on the crystal's structure and ground state.", "Without a U, r²SCAN+rVV10 can turn an insulating oxide or halide with moments into a metal.", "r²SCAN+rVV10 can give a metal moments that are too large, or that the real one lacks, and can choose the wrong order."], "caution": "Some of these results are doubtful; see the notes after them.", "structure": {"cell": {"a": 9.655, "b": 7.179, "c": 7.694, "beta": 92.55}, "sites": [["Na", "2a", 0, 0, 0], ["Tc", "2c", 0, 0, 0.5], ["H", "4i", 0.2837, 0, 0.8122], ["Cl", "4i", 0.2388, 0, 0.5071], ["Cl", "4i", 0.2904, 0, 0.9812], ["Cl", "8j", 0.0038, 0.2315, 0.7124]], "relaxed_in": "r²SCAN+rVV10", "starting_structure": "a calculated one from the Alexandria database"}, "values": {"curie_temperature_K": 79, "mean_field_temperature_K": 172, "curie_weiss_temperature_K": 172, "model_keeps_the_order": true, "magnon_bandwidth_meV": 92, "spin_wave_stiffness_meV_Å2": 71, "exchange_stiffness_pJ_per_m": 0.21, "mean_spins_with_what_they_induce_μB": {"Tc": 2.0}, "chief_couplings": [{"pair": "Tc–Tc", "distance_Å": 6.02, "neighbours": 4, "J_meV": 11.4}, {"pair": "Tc–Tc", "distance_Å": 7.18, "neighbours": 2, "J_meV": -0.8}, {"pair": "Tc–Tc", "distance_Å": 7.69, "neighbours": 2, "J_meV": -0.2}]}, "ground_state": {"method": "r²SCAN+rVV10", "program": "dft", "energy_above_hull_meV_per_atom": 34, "magnetic_order": "ferromagnetic", "kind_of_order_is_decided_in_this_method": false}, "notes_on_the_results": {"notes": ["An oxide or a halide without a gap is often a false metal, whose couplings can be far from the real crystal's.", "In this calculation it is a metal.", "All of one atom's couplings add up to: Tc +44.4 meV. The model fades them out between 12 and 24 Å, and each sum is of the faded ones, though the chief couplings are given whole.", "In the model this order is stable against every small turn, so no spiral, canting or other order lies lower.", "In one direction its order has next to no stiffness, since its layers or chains are hardly coupled or since couplings cancel, and a lone layer or chain of such spins never quite orders. So the Monte Carlo's figure is only an estimate: the temperature at which the order spreads across the finite sample that was simulated, or across one of its layers. Whether and where the real crystal orders would depend on its anisotropy and on quantum fluctuations, which are left out.", "The magnons are from linear spin-wave theory without anisotropy. Their stiffness is the geometric mean of three principal values that run from 2.4 to 550 meV Å². The higher magnons would be broadened by the electrons' spin flips.", "The response is on a k-mesh of 384 points, with a smearing of 0.1 eV.", "A metal's distant couplings converge slowly. In our test on 142 metals of up to 16 atoms, by the force theorem, a k-mesh 1.5 times as fine, with the couplings faded out by 36 Å, changed the mean-field temperature by a median 1%. It changed those stiffnesses and magnon speeds that we would give as values by a median 3%, and one in ten by over 14%, and it reversed the order's stability against small turns in 9 of the metals.", "The remaining notes are on the crystal's structure and ground state.", "The crystal's relaxation began in space group P-1 with 12 atoms in the primitive cell, and ended within 0.03 Å of the higher symmetry of space group C2/m.", "The magnetic order is undecided, since the lowest states are too close to rank with confidence."]}, "run_times": {"this_property": ["r²SCAN single point (12 atoms, 60 k-points, spin-polarised, light settings): 7 s on 16 vCPUs (Intel Xeon).", "r²SCAN single point with exchange couplings (12 atoms, 384 k-points, spin-polarised): 5.2 min on 8 vCPUs (Intel Xeon).", "UppASD, classical Heisenberg Monte Carlo temperature scan with the model's ground state and spin waves (1 spin and 102 couplings per cell, supercells of some thousands of spins): 1.9 min on 2 vCPUs (Intel Xeon).", "Together these used 47 vCPU-minutes."]}}